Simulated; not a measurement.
{"formula": "Cu2HfIn", "space_group": "Fm-3m", "property": "surface energy and work function", "of": {"face": "(1 1 0)", "termination": "Cu2HfIn, with Cu2HfIn at 2.24 Å beneath it as cut"}, "method": {"name": "r²SCAN on a slab", "program": "dft", "known_error": "In our r²SCAN tests, work functions were 0.2 eV too low on average and up to 0.7 (37 faces of 16 crystals), and five elements' mean surface energies within 21% of measurement; compounds' are untested."}, "notes": ["The surface stress is rough: in our test on one face of a metal, it went from 0.8 to 1.9 N/m with the mesh and the thickness.", "The cut breaks 14.0 Cu–Cu (3.17 Å), 14.0 Cu–Hf (2.75 Å), 14.0 Cu–In (2.75 Å) and 14.0 Hf–In (3.17 Å) bonds per nm², for the two new faces together.", "The slab is bare and stoichiometric. A learned potential (PET-OMat) chose its cut and starting positions, from which r²SCAN relaxed it. A reconstruction may have been missed, and no other thickness was tried.", "The values leave out spin–orbit coupling."], "values": {"surface_energy_J_per_m2": 1.57, "work_function_eV": 4.62, "tensile_surface_stress_averaged_over_directions_N_per_m": 2.5, "outer_atoms_move_out_from_slab_middle_A": {"Cu": -0.03, "Hf": -0.09, "In": 0.19}}, "structure": {"cell": {"a": 6.349}, "sites": [["Cu", "8c", 0.25, 0.25, 0.25], ["Hf", "4a", 0, 0, 0], ["In", "4b", 0.5, 0.5, 0.5]], "relaxed_in": "r²SCAN", "starting_structure": "a calculated one from the Materials Project", "slab": {"atoms": 28, "thickness_A": 15.7, "surface_cell": {"a": 4.49, "b": 6.35, "gamma": 90.0}}}, "ground_state": {"method": "r²SCAN", "program": "dft", "energy_above_hull_meV_per_atom": 0, "magnetic_order": "none"}, "run_times": {"this_property": ["The learned potential PET-OMat, first guess at the structure, which DFT may not use (4 atoms): 7 s on 4 vCPUs (Intel Xeon).", "The learned potential PET-OMat, screening and relaxations of candidate slabs, 3 runs (at most 112 atoms): from 34 s (1 face) to 90 s (8 faces) on 16 vCPUs (AMD EPYC), summing to 2.9 min.", "r²SCAN relaxation in a fixed cell (28 atoms, 54 k-points, cell with vacuum, 4 steps): 2.2 min on 4 vCPUs (Intel Xeon Platinum 8488C).", "r²SCAN relaxation in a fixed cell, 4 runs (cell with vacuum): from 26 s (16 atoms, 81 k-points, 4 steps) to 80 s (40 atoms, 45 k-points, 5 steps) on 16 vCPUs (AMD EPYC), summing to 3.0 min.", "r²SCAN single point, 4 runs: from 33 s (4 atoms, 3,042 k-points) to 1.9 min (4 atoms, 3,549 k-points) on 4 vCPUs, summing to 5.4 min.", "r²SCAN single point, 6 runs: from 21 s (16 atoms, 169 k-points, cell with vacuum) to 70 s (40 atoms, 91 k-points, cell with vacuum) on 16 vCPUs (AMD EPYC), summing to 4.0 min.", "Together these used 3.2 vCPU-hours.", "These runs were for 5 cuts of its faces together."]}}